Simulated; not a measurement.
{"formula": "LiCaPaS4", "space_group": "Imma", "property": "Bader charges", "method": {"name": "r²SCAN+rVV10, with Bader's analysis of the density", "program": "our DFT code", "known_error": "In our tests on over 100 crystals, our DFT code's and VASP's mean charges of an element differed by 0.01 e in the median, and by about 0.3 e at most, in perchlorates, where our DFT code's match a calculation with all the electrons."}, "notes": ["Sites are numbered by element in the order of the structure's list, and are given only where an element's atoms differ by 0.05 e or more.", "A Bader charge is not an oxidation state: in a salt it's usually smaller, and in an alloy it also counts how the atoms share the space.", "Our own script averages the atoms' charges, and gives any maximum of the density on a bond between two like atoms of a non-metal or metalloid to those atoms.", "The values leave out spin–orbit coupling.", "The remaining notes are on the crystal's structure and ground state.", "Few compounds of Pa have been made, so a missing competing phase is likelier than usual.", "The gap in r²SCAN+rVV10 is typically 20 to 30% too narrow, by our tests.", "With spin–orbit coupling a gap in r²SCAN+rVV10 is usually too narrow, so it needn't be nearer the real one than the gap without."], "values": {"mean_charges_e": {"Li": 0.91, "Ca": 1.51, "Pa": 2.36, "S": -1.19}, "charges_of_unlike_sites_e": {"S1": -1.22, "S2": -1.17}, "mean_basin_volumes_Å3": {"Li": 4.3, "Ca": 13.1, "Pa": 18.8, "S": 34.9}}, "structure": {"cell": {"a": 7.812, "b": 8.121, "c": 11.122}, "sites": [["Li", "4e", 0, 0.25, 0.6457], ["Ca", "4c", 0.25, 0.25, 0.25], ["Pa", "4a", 0, 0, 0], ["S", "8h", 0, 0.006, 0.2317], ["S", "8i", 0.2275, 0.25, 0.9969]], "relaxed_in": "r²SCAN+rVV10", "starting_structure": "a calculated one from the Alexandria database"}, "ground_state": {"method": "r²SCAN+rVV10", "program": "our DFT code", "energy_above_hull_meV_per_atom": 46, "magnetic_order": "none"}, "run_times": {"this_property": ["Our DFT code, r²SCAN+rVV10 single point with Bader charges (14 atoms, 5×5×5 k-mesh): 2.0 min on 4 vCPUs (Intel Xeon)."]}}